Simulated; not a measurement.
{"formula": "BaRhIn", "space_group": "P2_13", "property": "optical response and colour of a metal", "method": {"name": "r²SCAN", "program": "dft", "known_error": "In our tests on 21 metals, its reflectance near 633 nm missed the measured one by 4 percentage points in the median, but by 19 to 28 in copper, TiN and AuAl₂, and in an earlier test by 38 in VN."}, "notes": ["The spectrum is that of independent particles, without local fields or spin–orbit coupling. The free electrons' damping isn't calculated, but taken as 0.1 eV. The transitions between bands are smeared by 0.1 eV, and their lifetimes, which would smooth peaks and dips, are left out.", "A reflectance is a flat surface's at normal incidence, and the colour is that of its mirror reflection in daylight. They and ε are means over polarisations. The film is free-standing and has that mean ε, and the sunlight is AM1.5G. The sphere is far smaller than the wavelength, and a value for a range is a mean over photon energy. The dip is the lowest clear local minimum from 390 to 750 nm, and its place is only rough.", "The lowest plasmon is taken as the first energy at which ε₁ rises through zero with an ε₂ under 2, or under 5 if that zero is sharp. The strongest peak of energy loss can lie far higher. Over 8 eV ε₁ often grazes zero, so the plasmon can be many eV wide, and another zero could have counted. Its energy hasn't been tested against measurement."], "values": {"unscreened_plasma_energy_of_free_electrons_eV": 1.98, "lowest_plasmon_eV": 9.77, "interband_onset_eV": null, "reflectance_percent": {"450 nm": 44, "550 nm": 51, "633 nm": 54, "650 nm": 55}, "permittivity_at_633_nm": {"ε1": -3.5, "ε2": 15}, "dip_in_reflectance": {"wavelength_nm": 460, "reflectance_percent": 43}, "interband_ε2": {"0.5 eV": 92, "0.75 eV": 22, "1 eV": 19, "1.25 eV": 20, "1.5 eV": 21, "2 eV": 14, "3 eV": 8.9, "5 eV": 3.7}, "plasmonic_quality_−ε1/ε2_at_633_nm": 0.23, "colour_CIELAB": {"L*": 77, "a*": -1, "b*": 7, "C*": 7}, "sunlight_absorbed_by_an_opaque_piece_percent": 46, "daylight_through_a_10_nm_film_percent": 33, "absorption_of_a_small_sphere_in_water_um2_per_um3": {"400 to 700 nm": 24, "700 to 1350 nm": 6.7}, "mean_interband_ε2_from_800_to_2500_nm": 27}, "structure": {"cell": {"a": 7.111}, "sites": [["Ba", "4a", 0.0786, 0.0786, 0.0786], ["Rh", "4a", 0.8175, 0.8175, 0.8175], ["In", "4a", 0.4086, 0.4086, 0.4086]], "relaxed_in": "r²SCAN", "starting_structure": "a calculated one from the Alexandria database"}, "ground_state": {"method": "r²SCAN", "program": "dft", "energy_above_hull_meV_per_atom": 33, "magnetic_order": "none"}, "notes_on_the_results": {"notes": ["The mean ε₁ first rises through zero at 0.16 eV, but with an ε₂ of 141 that is too damped to count as a plasmon. The lowest zero that is sharp, or has little loss, is the plasmon at 9.77 eV.", "Up to 8 eV, the mean ε₂ of the transitions between bands has a local peak of 4.7 at 6.0 eV. It is already over 1 at 0.3 eV, the lowest energy that is looked at, so no onset is given. A clear window, in which it stays under 1 just above the plasmon, is looked for only where the plasmon lies under 5 eV.", "Between 0.5 and 5 eV, a small sphere of it in water absorbs with its most prominent peak at 4.21 eV, where its cross-section for each volume is 86 μm² per μm³ and ε is −1.4 + 4.2i. The sphere's plasmon needs ε₁ near −3.5 and a small ε₂.", "The remaining notes are on the crystal's structure and ground state.", "The crystal lies 33 meV per atom above another structure of this formula, one from Alexandria in space group P2_1/c."]}, "run_times": {"this_property": ["r²SCAN single point with independent-particle optics (12 atoms, 250 k-points, 218 bands, k·p interpolation between the k-points): 3.3 min on 4 vCPUs (Intel Xeon)."]}}